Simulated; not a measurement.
{"formula": "SrP3N6H", "space_group": "P2_1/c", "property": "refractive index and optical absorption", "method": {"name": "r²SCAN by independent particles, moved to HSE06's gap, without excitons, local fields, phonons or spin–orbit coupling", "program": "dft", "known_error": "In our tests on 54 crystals with direct gaps over 1.2 eV, it missed the refractive index measured below the gap by 3% on average, while Abbe numbers were about a quarter too high, and absorption near the edge was often only half the measured."}, "notes": ["The remaining notes are on the crystal's structure and ground state.", "The gap in r²SCAN is typically 20 to 30% too narrow, by our tests."], "values": {"refractive_index_at_long_wavelengths": 1.92, "electronic_permittivity": 3.67, "refractive_index_at_589_nm": 1.94, "refractive_index_at_589_nm_by_polarisation": {"at 14° from c": 1.93, "along b": 1.95, "at 26° from a": 1.95}, "birefringence_at_long_wavelengths": 0.022, "birefringence_at_589_nm": 0.023, "abbe_number": 49, "onset_of_direct_absorption_at_1_per_μm_eV": 5.95, "onset_above_band_gap_eV": 0.08, "onset_of_direct_absorption_at_10_per_μm_eV": 6.36, "direct_absorption_at_589_nm_per_μm": 0, "efficiency_of_an_ideal_solar_cell_0.5_μm_thick_by_direct_absorption_percent": 0.0}, "structure": {"cell": {"a": 5.035, "b": 8.188, "c": 12.733, "beta": 101.86}, "sites": [["Sr", "4e", 0.145, 0.0939, 0.3625], ["P", "4e", 0.2704, 0.7225, 0.47], ["P", "4e", 0.2952, 0.2263, 0.6383], ["P", "4e", 0.455, 0.051, 0.8418], ["N", "4e", 0.0287, 0.2026, 0.5416], ["N", "4e", 0.2409, 0.1119, 0.7362], ["N", "4e", 0.2447, 0.5375, 0.4123], ["N", "4e", 0.3288, 0.084, 0.1778], ["N", "4e", 0.406, 0.712, 0.5966], ["N", "4e", 0.4467, 0.6618, 0.9074], ["H", "4e", 0.0449, 0.505, 0.3877]], "relaxed_in": "r²SCAN", "starting_structure": "a calculated one from the Open Quantum Materials Database"}, "ground_state": {"method": "r²SCAN", "program": "dft", "energy_above_hull_meV_per_atom": 0, "magnetic_order": "none"}, "notes_on_the_results": {"notes": ["Every transition is moved up by 0.88 eV, which makes the least direct gap 5.88 eV, as in HSE06. That is also its band gap, to within 0.02 eV.", "The transition across r²SCAN's least direct gap, at Γ, is weak: its Kane energy 2|p|²/m is 0.80 eV, as a mean over polarisations. The first transition at that point whose mean Kane energy is 1 eV or more lies 0.86 eV higher.", "Some polarisation reaches 1 per μm at 5.88 eV, and at 6.20 eV all of them do, a spread of 0.33 eV. The first polarisation lies at 31° from c and the last at 34° from a, 75° apart.", "Up to 13 eV, the mean ε₂, smoothed by 0.1 eV, has a peak of 5.5 at 9.4 eV.", "The onsets share the error of HSE06's gap. In our tests on crystals other than halides to which it gave 4 to 6 eV, HSE06 missed 14 measured band gaps by 0.4 eV on average, nearly always too narrow, and 28 edges of absorption by as much, either way."]}, "run_times": {"this_property": ["HSE06 single point with band energies (44 atoms, 16 k-points, bands at 5 k-points): 60 s on 16 vCPUs (Intel Xeon).", "r²SCAN single point with independent-particle optics (44 atoms, 36 k-points, 249 bands, k·p interpolation between the k-points): 70 s on 16 vCPUs (Intel Xeon).", "r²SCAN single point with independent-particle optics (44 atoms, 36 k-points, 1 k-point for the optics, 97 empty bands): 23 s on 16 vCPUs (Intel Xeon).", "Together these used 41 vCPU-minutes."]}}